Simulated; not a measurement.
{"formula": "Ti5GeSb2", "space_group": "I4/mcm", "property": "optical response and colour of a metal", "method": {"name": "r²SCAN", "program": "dft", "known_error": "In our tests on 21 metals, its reflectance near 633 nm missed the measured one by 4 percentage points in the median, but by 19 to 28 in copper, TiN and AuAl₂, and in an earlier test by 38 in VN."}, "notes": ["The spectrum is that of independent particles, without local fields or spin–orbit coupling. The free electrons' damping isn't calculated, but taken as 0.1 eV. The transitions between bands are smeared by 0.1 eV, and their lifetimes, which would smooth peaks and dips, are left out.", "A reflectance is a flat surface's at normal incidence, and the colour is that of its mirror reflection in daylight. They and ε are means over polarisations. The film is free-standing and has that mean ε, and the sunlight is AM1.5G. The sphere is far smaller than the wavelength, and a value for a range is a mean over photon energy.", "The lowest plasmon is taken as the first energy at which ε₁ rises through zero with an ε₂ under 2, or under 5 if that zero is sharp. The strongest peak of energy loss can lie far higher. Over 8 eV ε₁ often grazes zero, so the plasmon can be many eV wide, and another zero could have counted. Its energy hasn't been tested against measurement."], "values": {"unscreened_plasma_energy_of_free_electrons_eV": 2.39, "least_unscreened_plasma_energy_over_polarisations_eV": 1.93, "polarisation_of_plasmon_and_onset": "along c", "lowest_plasmon_eV": 18.74, "interband_onset_eV": null, "reflectance_percent": {"450 nm": 45, "550 nm": 43, "633 nm": 46, "650 nm": 47}, "permittivity_at_633_nm": {"ε1": 1.3, "ε2": 14}, "interband_ε2": {"0.5 eV": 56, "0.75 eV": 46, "1 eV": 35, "1.25 eV": 26, "1.5 eV": 22, "2 eV": 14, "3 eV": 13, "5 eV": 10}, "colour_CIELAB": {"L*": 72, "a*": 2, "b*": -1, "C*": 2}, "sunlight_absorbed_by_an_opaque_piece_percent": 47, "daylight_through_a_10_nm_film_percent": 32, "width_of_hyperbolic_range_eV": 0.0, "absorption_of_a_small_sphere_in_water_um2_per_um3": {"400 to 700 nm": 15, "700 to 1350 nm": 6.1}, "mean_interband_ε2_from_800_to_2500_nm": 35}, "structure": {"cell": {"a": 10.413, "c": 5.177}, "sites": [["Ti", "4b", 0, 0.5, 0.25], ["Ti", "16k", 0.0736, 0.214, 0], ["Ge", "4a", 0, 0, 0.25], ["Sb", "8h", 0.1639, 0.6639, 0]], "relaxed_in": "r²SCAN", "starting_structure": "a calculated one from the Materials Cloud three-dimensional crystals database, as copied in the data set Massive Atomic Diversity"}, "ground_state": {"method": "r²SCAN", "program": "dft", "energy_above_hull_meV_per_atom": 0, "magnetic_order": "none"}, "notes_on_the_results": {"notes": ["The free electrons' plasma energy is 2.39 eV (1.9 across c and 3.1 along c). The plasmon is given for light polarised along c, where the crystal conducts best. That polarisation's ε₁ first rises through zero at 1.43 eV, but with an ε₂ of 22 that is too damped to count as a plasmon. The lowest zero that is sharp, or has little loss, is the plasmon at 18.74 eV.", "For light polarised along c, the ε₂ of the transitions between bands is already over 1 at 0.3 eV, the lowest energy that is looked at, so no onset is given. A clear window, in which it stays under 1 just above the plasmon, is looked for only where the plasmon lies under 5 eV.", "At 633 nm, depending on the polarisation, it reflects 43% across c and 51% along c, a contrast of 7 points by the unrounded values.", "The absorption of a small sphere of it in water has no strong, clear peak between 0.5 and 5 eV, but rises to 42 μm² per μm³ by 5 eV. The sphere's plasmon needs ε₁ near −3.5 and a small ε₂.", "From 0.50 eV to 0.88 eV, ε₁ is negative for one polarisation and positive for another, and that is the widest of several such stretches. But to count as hyperbolic it has to be larger in size than ε₂ in both, and no such range is 0.05 eV wide. Within that stretch it comes nearest at 0.68 eV, where ε is 5.5 + 50i across c and −7.7 + 46i along c."]}, "run_times": {"this_property": ["r²SCAN single point with independent-particle optics (16 atoms, 320 k-points, 133 empty bands): 47 min on 4 vCPUs (AMD EPYC)."]}}